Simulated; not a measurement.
{"material": "amorphous Ge₂₃Se₄₈Te₂₉", "nominal_atomic_percent": {"Ge": 23.0, "Se": 48.0, "Te": 29.0}, "how_its_cells_were_made": "A learned potential (a NEP) cooled 6 melts of about 100 atoms (starting temperature 1200 K) at 0.7 K/ps, under 0.3 GPa, and another, PET-MAD, annealed them. VASP, in r²SCAN+rVV10 without spin, then relaxed each glass's atoms and volume at 0 K. The melts were cooled under a load, which was chosen to bring six trial glasses near their measured densities. So fast a quench leaves more disorder than a real glass has, and the composition may really crystallise or unmix.", "cell": "Number 3 of 6. One cell's values scatter about the glass's.", "atoms_in_the_cell": {"Ge": 23, "Se": 48, "Te": 29}, "structure": {"method": "A learned potential's quench, last relaxed in r²SCAN+rVV10 by our DFT code.", "cubic_cell_side_angstrom": 14.761, "positions_angstrom": {"Ge": [[3.37, 9.15, 1.87], [0.12, 8.69, 3.28], [11.05, 7.22, 14.03], [7.26, 6.94, 6.9], [2.23, 10.5, 5.47], [3.23, 6.77, 12.28], [8.14, 10.45, 7.42], [0.07, 13.85, 2.18], [1.5, 4.48, 11.54], [8.74, 0.67, 0.07], [11.48, 13.45, 1.36], [6.25, 3.89, 5.36], [8.08, 4.05, 2.13], [14.43, 7.57, 12.0], [10.68, 8.2, 8.08], [2.04, 5.76, 2.35], [3.61, 1.38, 11.23], [8.19, 3.76, 8.39], [13.09, 5.95, 1.99], [8.31, 13.28, 2.94], [7.27, 13.52, 5.83], [5.38, 1.39, 7.88], [8.32, 7.17, 1.89]], "Se": [[9.61, 6.97, 12.15], [12.89, 5.4, 5.73], [7.81, 1.24, 12.73], [9.96, 11.82, 2.09], [9.71, 2.49, 1.23], [2.56, 3.61, 3.05], [0.02, 10.62, 4.62], [1.43, 2.3, 10.62], [10.71, 14.35, 14.04], [9.6, 6.89, 6.41], [0.3, 5.72, 0.72], [1.71, 8.51, 12.77], [1.35, 6.94, 4.32], [5.1, 3.28, 11.32], [4.0, 9.69, 4.11], [13.02, 8.55, 13.71], [13.46, 12.19, 1.1], [11.57, 5.17, 0.29], [5.92, 6.2, 5.09], [1.11, 9.47, 1.27], [13.8, 14.25, 4.3], [6.25, 9.1, 6.91], [5.5, 0.32, 5.77], [8.45, 3.38, 6.07], [7.03, 8.72, 2.99], [9.05, 9.44, 9.39], [4.0, 6.87, 1.52], [2.23, 12.9, 1.95], [9.32, 5.6, 3.39], [2.72, 4.79, 13.57], [7.03, 14.29, 1.22], [7.38, 1.63, 9.12], [12.83, 4.24, 3.65], [6.95, 5.73, 8.97], [4.5, 3.4, 6.96], [2.18, 8.9, 7.29], [4.34, 10.66, 0.32], [7.36, 5.54, 0.4], [9.89, 8.63, 0.78], [9.14, 14.6, 4.75], [12.62, 8.13, 2.84], [6.34, 2.81, 3.21], [6.74, 11.96, 4.11], [14.14, 8.36, 9.76], [14.03, 5.19, 11.98], [2.68, 5.94, 10.1], [3.94, 0.06, 9.24], [7.17, 12.56, 8.0]], "Te": [[11.68, 2.32, 6.71], [10.17, 12.22, 10.0], [13.39, 0.97, 10.99], [14.05, 13.91, 12.92], [10.66, 0.27, 10.4], [0.74, 12.44, 8.38], [7.49, 11.66, 12.77], [5.38, 11.38, 11.09], [5.97, 2.86, 13.59], [11.47, 10.81, 11.99], [11.17, 14.55, 7.7], [6.89, 10.16, 0.44], [2.4, 10.44, 9.29], [3.42, 0.21, 2.77], [9.85, 10.64, 5.46], [14.17, 2.39, 7.95], [14.06, 11.54, 11.46], [12.0, 0.73, 2.96], [5.52, 8.73, 10.25], [0.37, 4.68, 6.61], [2.55, 12.92, 6.33], [14.59, 1.47, 1.06], [12.09, 9.97, 6.88], [5.63, 7.46, 12.68], [12.29, 6.6, 9.31], [10.5, 3.81, 9.62], [3.45, 14.62, 13.26], [9.26, 4.46, 12.06], [2.67, 1.94, 0.69]]}}, "density": {"method": "The volume that VASP's r²SCAN+rVV10 gave after the learned potential's quench.", "known_error": "It was about 4% under the measured density in 32 chalcogenide glasses and films.", "g_per_cm3": 4.73}, "thermal_conductivity": {"method": "Calculated by the harmonic theory of Allen and Feldman, in r²SCAN+rVV10 without spin, by our plane-wave PAW DFT code. That relaxed the cell's atoms again at its volume, to 0.003 eV/Å, and found its force constants by perturbation theory, at 300 eV and Γ. They were interpolated to 4×4×4 wavevectors, with the long-ranged forces of the Born charges. A mode's diffusivity sums its couplings to the others by the heat flux, and we gave that sum's delta function a Gaussian's standard deviation of 0.34 meV, which is four spacings of the lower half of the modes. The modes have Bose–Einstein statistics, and the structure is frozen at every temperature. Anharmonicity, the long free paths of sound waves, any electrons' heat and a film's interfaces are left out.", "known_error": "It usually reads low, and it failed its check on changes. For about 35 chalcogenide glasses and films at room temperature, it gave a median of about 0.75 of the measured value, and 0.6 to 1.15 for eight in ten. Most bulk selenides read about 0.7, as did Ge₂Sb₂Te₅, the best-measured film, while one laboratory's films and two Te-rich glasses mostly read high. It followed the changes among bulk Ge–Ga–Se glasses, but among like tellurides it did worse than assuming none. Other temperatures are unchecked, and many such glasses soften or crystallise below 600 K.", "at_300_k_w_per_m_k": 0.123, "along_x_y_and_z_at_300_k_w_per_m_k": [0.125, 0.119, 0.126], "by_temperature_w_per_m_k": {"100 K": 0.112, "150 K": 0.118, "200 K": 0.121, "250 K": 0.122, "300 K": 0.123, "400 K": 0.124, "500 K": 0.124, "600 K": 0.125}}, "dielectric_response": {"method": "Perturbation theory in r²SCAN+rVV10 by our DFT code, on one shifted k-point, with the ions' part from the harmonic modes at Γ. One soft mode can dominate that part in a cell.", "known_error": "These weren't checked against measurements, and defect levels in a quenched cell's gap can inflate them. In 99 chalcogenide cells the electronic constant was a median 6% above that of a method in VASP, and the static one 9%.", "electronic_dielectric_constant": 8.9, "static_dielectric_constant": 13.4, "mean_born_charges_e": {"Ge": 2.49, "Se": -1.36, "Te": 0.27}}, "run_times": ["r²SCAN+rVV10 relaxation, perturbation theory with a field and Allen–Feldman sums in our DFT code (100 atoms): 1,017 s on 16 vCPUs (AMD EPYC)."]}